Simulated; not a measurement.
{"formula": "KB3H8", "space_group": "Cmcm", "property": "large polarons", "method": {"name": "r²SCAN, by Fröhlich's model and Feynman's solution of it, from the band masses, the Born charges and the vibrations at Γ", "program": "dft", "known_error": "In our tests on six simple semiconductors and halides, the electrons' coupling lay within 20% of the value that follows from measurements in five (listed by Devreese, arXiv:cond-mat/0004497) and was half of it in CuCl (whose measured phonon we took from memory), and holes, edges of d or f bands and compounds of Pb, Bi or Po weren't tested."}, "notes": ["The remaining notes are on the crystal's structure and ground state.", "The gap in r²SCAN is typically 20 to 30% too narrow, by our tests."], "caution": "The crystal's structure or ground state is in some doubt; see the notes after the results.", "values": {"electron_frohlich_coupling": null, "electron_polaron_binding_meV": null, "electron_polaron_mass_m_e": null, "hole_frohlich_coupling": null, "hole_polaron_binding_meV": null, "hole_polaron_mass_m_e": null, "mean_longitudinal_polar_phonon_meV": null}, "structure": {"cell": {"a": 7.243, "b": 7.974, "c": 8.046}, "sites": [["K", "4c", 0, 0.1657, 0.25], ["B", "4c", 0, 0.5912, 0.25], ["B", "8f", 0, 0.2172, 0.6383], ["H", "8f", 0, 0.3612, 0.5738], ["H", "8g", 0.1397, 0.5097, 0.25], ["H", "16h", 0.1408, 0.1552, 0.5872]], "relaxed_in": "r²SCAN", "starting_structure": "a measured one from the Crystallography Open Database"}, "ground_state": {"method": "r²SCAN", "program": "dft", "energy_above_hull_meV_per_atom": 56, "magnetic_order": "none"}, "notes_on_the_results": {"notes": ["A vibration at Γ is too near zero to tell whether the crystal would distort. It lies at 26i cm⁻¹, and its kinetic energy is 43% K, 43% B and 14% H. The model can't be solved with that vibration. ε∞, which doesn't depend on the vibrations, is 2.53.", "The remaining notes are on the crystal's structure and ground state.", "Its volume ends 6% smaller than in the measured structure from which it began, which is beyond the usual error."]}, "run_times": {"this_property": ["r²SCAN DFPT Γ-point phonons, permittivity and Born charges with their ground state (24 atoms, 48 k-points, further k-points of its own for the field's response): 28 s on 16 vCPUs (Intel Xeon).", "r²SCAN single point with band energies, 2 runs (24 atoms, 48 k-points, bands at 56 k-points): 5 to 7 s each on 16 vCPUs (Intel Xeon).", "r²SCAN single point with band energies (24 atoms, 48 k-points, bands at 15 k-points): 18 s on 4 vCPUs (Intel Xeon).", "Together these used 12 vCPU-minutes."]}}